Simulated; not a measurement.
{"formula": "BS", "space_group": "R-3m", "property": "electronic permittivity and Born charges", "method": {"name": "HSE06 perturbation theory, with the ions held, on the structure from r²SCAN+rVV10", "program": "dft", "known_error": "In our tests of HSE06 on 19 crystals without moments, the electronic permittivity was typically 2% from the measured one, and at worst 35% too low."}, "notes": ["The indices and the reflectance, at normal incidence, hold well below the gap and above the vibrations, and the polarisability is by Clausius and Mossotti's relation. A single permittivity is a mean over directions, and the single index and the reflectance follow from the mean electronic permittivity. The principal indices are listed lowest first, and the birefringence is their spread.", "Tensors have x along a and y in the plane of a and b, and a Born tensor is that of the atom at its site's listed position, with a row for each direction of the field.", "The structure's stability wasn't tested in HSE06.", "The remaining notes are on the crystal's structure and ground state.", "The gap in r²SCAN+rVV10 is typically 20 to 30% too narrow, by our tests."], "values": {"electronic_permittivity": 5.68, "refractive_index": 2.38, "principal_refractive_indices": [1.966, 2.566, 2.566], "birefringence": 0.6, "reflectance_below_the_gap": 0.167, "electronic_polarisability_Å3_per_formula_unit": 3.99, "electronic_permittivity_tensor": [[6.58, 0, 0], [0, 6.58, 0], [0, 0, 3.86]], "born_charges_e": [{"site": "B", "mean": 0.83, "tensor": [[1.16, 0, 0], [0, 1.16, 0], [0, 0, 0.17]]}, {"site": "S", "mean": -0.83, "tensor": [[-1.16, 0, 0], [0, -1.16, 0], [0, 0, -0.17]]}]}, "structure": {"cell": {"a": 3.05, "c": 20.446}, "sites": [["B", "6c", 0, 0, 0.0415], ["S", "6c", 0, 0, 0.251]], "relaxed_in": "r²SCAN+rVV10", "starting_structure": "a calculated one from the Open Quantum Materials Database"}, "ground_state": {"method": "r²SCAN+rVV10", "program": "dft", "energy_above_hull_meV_per_atom": 0, "magnetic_order": "none"}, "run_times": {"this_property": ["HSE06 single point (4 atoms, 49 k-points): 3 s on 16 vCPUs (AMD EPYC).", "HSE06 DFPT permittivity and Born charges with their ground state (4 atoms, 49 k-points, 560-point k-mesh for the field's response in a reduced basis, 4×4×4 k-mesh for the exact exchange in that response): 2.6 min on 32 vCPUs (AMD EPYC).", "Together these used 84 vCPU-minutes."]}}